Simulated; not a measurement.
{"formula": "BaErFe4O7", "space_group": "C2", "property": "electric field gradients and quadrupole couplings", "method": {"name": "r²SCAN+U (U = 2.5 eV on Fe)", "program": "our DFT code", "known_error": "In our tests on 74 crystals, none a known magnet or with a U, 83 quadrupole couplings lay typically 10% from the measured ones, but small ones can be far off, and in four salts with nearly degenerate d orbitals Fe's Mössbauer splittings were mostly 1.6 to 3 times too large."}, "notes": ["The gradients are for atoms at rest. Vzz is the tensor's principal value of largest size. A coupling is the size of eQVzz/h, for the isotope's tabulated quadrupole moment Q (Stone, IAEA, INDC(NDS)-0833, 2021). A site's number counts its element's sites in the structure's order.", "The gradients are those of the magnetic state, whose order, uneven filling of the orbitals or slight distortion can give a site a gradient or an asymmetry that the structure's symmetry forbids. Where it makes a site's atoms differ, the largest is given. An NQR line leaves out the hyperfine field of that order, which would split it.", "Any hyperfine field from the 4f moments of Er is left out.", "The remaining notes are on the crystal's structure and ground state.", "Er is calculated as trivalent, with its 4f electrons held in the core, so their moment and levels are left out. Its PAW file is pslibrary's, regenerated with an added f projector that was set by agreement with VASP.", "In our tests on oxides, the gap in r²SCAN with a U missed measured ones by 0.5 eV on average, and was about as often too wide as too narrow.", "r²SCAN+U can choose the wrong magnetic order, or give one to a crystal that really has none.", "With a U, an order of the d orbitals can distort a crystal far more than it really does."], "caution": "Some of these results are doubtful; see the notes after them.", "values": {"sites": {"Ba": {"Vzz_1e21_V_per_m2": -9.34, "asymmetry": 0.79, "isotope": "137Ba", "quadrupole_coupling_size_MHz": 53.3, "highest_NQR_line_MHz": 29.3}, "Er": {"Vzz_1e21_V_per_m2": null}, "Fe1": {"Vzz_1e21_V_per_m2": 4.4, "asymmetry": 0.66}, "Fe2": {"Vzz_1e21_V_per_m2": -14.8, "asymmetry": 0.2}, "O1": {"Vzz_1e21_V_per_m2": 0.68, "asymmetry": 0.66, "Vzz_axis": "at 68° to its shortest bond (to Fe)", "isotope": "17O", "quadrupole_coupling_size_MHz": 0.419, "highest_NQR_line_MHz": 0.117}, "O2": {"Vzz_1e21_V_per_m2": -1.5, "asymmetry": 0.79, "Vzz_axis": "at 81° to its shortest bond (to Fe)", "isotope": "17O", "quadrupole_coupling_size_MHz": 0.93, "highest_NQR_line_MHz": 0.255}, "O3": {"Vzz_1e21_V_per_m2": 2.63, "asymmetry": 0.28, "Vzz_axis": "at 37° to its shortest bond (to Fe)", "isotope": "17O", "quadrupole_coupling_size_MHz": 1.63, "highest_NQR_line_MHz": 0.482}, "O4": {"Vzz_1e21_V_per_m2": 1.9, "asymmetry": 0.93, "Vzz_axis": "at 19° to its shortest bond (to Fe)", "isotope": "17O", "quadrupole_coupling_size_MHz": 1.18, "highest_NQR_line_MHz": 0.315}, "O5": {"Vzz_1e21_V_per_m2": -2.83, "asymmetry": 0.61, "Vzz_axis": "at 88° to its shortest bond (to Fe)", "isotope": "17O", "quadrupole_coupling_size_MHz": 1.75, "highest_NQR_line_MHz": 0.495}}}, "structure": {"cell": {"a": 8.521, "b": 9.357, "c": 6.022, "beta": 132.42}, "sites": [["Ba", "2a", 0, 0, 0], ["Er", "2b", 0, 0.7479, 0.5], ["Fe", "4c", 0.0233, 0.354, 0.7465], ["Fe", "4c", 0.2452, 0.6123, 0.2606], ["O", "2a", 0, 0.4788, 0], ["O", "2b", 0, 0.5038, 0.5], ["O", "2b", 0, 0.9839, 0.5], ["O", "4c", 0.2001, 0.2235, 0.4104], ["O", "4c", 0.2004, 0.7703, 0.9988]], "relaxed_in": "r²SCAN+U (U = 2.5 eV on Fe)", "starting_structure": "a calculated one from the Materials Project"}, "ground_state": {"method": "r²SCAN+U", "program": "our DFT code", "energy_above_hull_meV_per_atom": 47, "magnetic_order_without_4f_moments": "antiferromagnetic"}, "notes_on_the_results": {"notes": ["In 10²¹ V/m², Vzz comes out as +4.75 (asymmetry 0.22) at Er. That isn't given as a value, since the 4f electrons are frozen as a round shell, which leaves out their own gradient.", "By Löwdin's projections, O3's p orbital along the axis of Vzz holds 1.70 electrons, and the two across it 1.73 each on average; O4's p orbital along the axis of Vzz holds 1.69 electrons, and the two across it 1.73 each on average; O5's p orbital along the axis of Vzz holds 1.75 electrons, and the two across it 1.70 each on average. These counts move charge from anions to cations, so they compare only between sites with like neighbours, and to about 0.03 electron. In our tests an imbalance of under 0.2 electron followed the gradient poorly.", "Where the asymmetry is near 1, Vzz's sign and axis say little.", "The remaining notes are on the crystal's structure and ground state.", "The crystal's relaxation began in space group I-4 with 13 atoms in the primitive cell, and didn't keep that symmetry.", "The lowest calculated mixture of competing phases rests on the fitted energy of Fe, with which that metal's compounds are usually off by 0.1 eV for each of its atoms, and seldom by over 0.3. Alloys and other metal-rich compounds of Fe are left out in r²SCAN+U, and one of them might lower the mixture.", "The electrons with a U may settle in several states, and this is the lowest that a search found in this cell."]}, "run_times": {"this_property": ["Our DFT code, r²SCAN+U single point with electric field gradients (26 atoms, 108 k-points, spin-polarised): 54 s on 16 vCPUs (AMD EPYC).", "Our DFT code, r²SCAN+U single point (26 atoms, 108 k-points, spin-polarised): 76 s on 16 vCPUs (AMD EPYC).", "Together these used 35 vCPU-minutes."]}}